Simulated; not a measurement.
{"formula": "ScZr2Au3", "space_group": "Cmmm", "property": "magnetic ordering temperature, exchange couplings and magnons", "method": {"name": "r²SCAN linear response, with a classical Monte Carlo", "program": "The DFT code and UppASD 6.0.2"}, "notes": ["The spins are turned slightly, with all the electrons free to relax, and the energy is mapped on E = −Σ J e·e over pairs of unit vectors, so a positive J favours parallel spins.", "The model leaves out anisotropy, which can hold a collinear order against a small gain.", "The Curie–Weiss temperature is much rougher than an ordering temperature, and can have the wrong sign where couplings compete.", "A coupling's neighbours are the number of such pairs that an atom of its first site has, on average.", "An element's sites are numbered as they come in the structure.", "The values leave out spin–orbit coupling.", "The remaining notes are on the crystal's structure and ground state.", "r²SCAN can give a metal moments that are too large, or that the real one lacks, and can choose the wrong order."], "caution": "Some of these results are doubtful; see the notes after them.", "structure": {"cell": {"a": 4.815, "b": 14.383, "c": 6.88}, "sites": [["Sc", "4i", 0, 0.3299, 0], ["Zr", "2a", 0, 0, 0], ["Zr", "2d", 0, 0, 0.5], ["Zr", "4j", 0, 0.3515, 0.5], ["Au", "4l", 0, 0.5, 0.2132], ["Au", "8n", 0, 0.1805, 0.2658]], "relaxed_in": "r²SCAN", "starting_structure": "a calculated one from the Alexandria database"}, "values": {"curie_temperature_K": null, "mean_field_temperature_K": null, "curie_weiss_temperature_K": 90, "model_keeps_the_order": false, "magnon_bandwidth_meV": null, "mean_spins_with_what_they_induce_μB": {"Zr2": 2.65}, "chief_couplings": [{"pair": "Zr2–Zr2", "distance_Å": 4.82, "neighbours": 2, "J_meV": 7.7}, {"pair": "Zr2–Zr2", "distance_Å": 6.88, "neighbours": 2, "J_meV": 8.7}, {"pair": "Zr2–Zr2", "distance_Å": 7.58, "neighbours": 4, "J_meV": 1.3}, {"pair": "Zr2–Zr2", "distance_Å": 8.4, "neighbours": 4, "J_meV": -3.7}, {"pair": "Zr2–Zr2", "distance_Å": 9.63, "neighbours": 2, "J_meV": 1.0}, {"pair": "Zr2–Zr2", "distance_Å": 10.24, "neighbours": 8, "J_meV": -0.6}]}, "ground_state": {"method": "r²SCAN", "program": "dft", "energy_above_hull_meV_per_atom": 55, "magnetic_order": "ferromagnetic", "kind_of_order_is_decided_in_this_method": false}, "notes_on_the_results": {"notes": ["In this calculation it is a metal. The moments on Zr1 (0.38 μB) and Zr3 (0.37 μB) count as induced, and not as spins. Induced moments are by Hirshfeld's partitioning.", "All of one atom's couplings add up to: Zr2 +23.3 meV. The model fades them out between 12 and 24 Å, and each sum is of the faded ones, though the chief couplings are given whole.", "Cooled in UppASD, the model ends in another collinear order, 2.0 meV per spin below this order. That gain is 14.5% of the cooled state's energy. In that state the Zr2–Zr2 pairs at 6.88 Å that are parallel in this order have a mean cosine of −1.00, and the Zr2–Zr2 pairs at 8.40 Å that are parallel in this order have a mean cosine of −1.00.", "In a classical Monte Carlo (UppASD) the cooled state orders at 62 K, against 105 K in mean field. Since that state isn't the collinear order that was calculated, neither of its temperatures is given as a value. Couplings from small turns may not hold so far from the calculated order, so they suggest only that turning some spins would lower it.", "The response is on a k-mesh of 420 points, with a smearing of 0.1 eV.", "A metal's distant couplings converge slowly. In our test on 142 metals of up to 16 atoms, by the force theorem, a k-mesh 1.5 times as fine, with the couplings faded out by 36 Å, changed the mean-field temperature by a median 1%. It changed those stiffnesses and magnon speeds that we would give as values by a median 3%, and one in ten by over 14%, and it reversed the order's stability against small turns in 9 of the metals.", "The remaining notes are on the crystal's structure and ground state.", "The magnetic order is undecided, since the lowest states are too close to rank with confidence."]}, "run_times": {"this_property": ["r²SCAN single point (12 atoms, 72 k-points, spin-polarised, light settings): 12 s on 4 vCPUs (AMD EPYC).", "r²SCAN single point with exchange couplings (12 atoms, 420 k-points, spin-polarised): 11 min on 16 vCPUs (Intel Xeon).", "UppASD, classical Heisenberg Monte Carlo temperature scan with the model's ground state (1 spin and 124 couplings per cell, supercells of some thousands of spins): 3.2 min on 2 vCPUs (AMD EPYC).", "Together these used 3.0 vCPU-hours."]}}